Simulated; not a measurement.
{"formula": "BaAu2Al", "space_group": "Pnma", "property": "relaxed structure and formation energy", "method": {"name": "r²SCAN", "program": "our DFT code", "known_error": "On alloys and other crystals with few anions or none in our tests, it missed measured formation enthalpies by 0.05 eV per atom and volumes by 1.5% on average. Its competing phases and elements may have used any of our builds. Put on one zero, their energies agreed within 0.13 meV per atom in nine of ten, but about one magnetic run in fifty ended in another state."}, "notes": ["A learned potential took the relaxation's first steps, and DFT finished it. No distortion of lower symmetry was looked for, except any that an order of spins or orbitals brings, so the crystal may be unstable against one.", "The values with spin–orbit coupling rest on a further run, with no atom moved. All the others leave it out. In our tests on six compounds, our DFT code and VASP differed by 0.01 eV per atom on average in the coupling's effect on the formation energy.", "The hull is built from a list of measured and predicted phases of these elements, in the same method. Most of those were relaxed by a learned potential and then loosely by DFT, which in a few left the potential's cell as it was.", "In our tests the cohesive energies of 22 transition metals missed by 0.4 eV per atom on average, and a compound carries its elements' errors in proportion.", "The states at the Fermi level are averaged over about 0.1 eV.", "A label such as Au1 counts that element's sites, in the structure's order.", "The formation energy is relative to bcc Ba, fcc Au and fcc Al.", "Our list of phases has no other structure of this formula, so none was compared."], "values": {"formation_energy_eV_per_atom": -0.735, "energy_above_hull_meV_per_atom": 2, "cohesive_energy_eV_per_atom": 3.85, "band_gap_eV": 0.0, "states_at_fermi_level_per_eV_per_atom": 0.44, "unenhanced_sommerfeld_coefficient_mJ_per_K2_per_mol_of_atoms": 1.04, "density_g_per_cm3": 9.28, "volume_Å3_per_atom": 24.96, "magnetic_order": "none", "formation_energy_with_spin_orbit_eV_per_atom": -0.75, "band_gap_with_spin_orbit_eV": 0.0, "states_at_fermi_level_with_spin_orbit_per_eV_per_atom": 0.43, "dimensions_of_bonding": 3, "is_polar": false, "nearest_neighbours_Å": {"Au–Al": 2.57, "Ba–Au": 3.3}, "neighbours": {"Ba": "9 Au at 3.30 to 3.65 Å and 5 Al (1 at 3.62, 2 at 3.78 and 2 at 3.85 Å)", "Au1": "2 Al at 2.59 and 2.64 Å (148° apart), 2 Au at 2.98 Å and 5 Ba (2 at 3.35, 2 at 3.42 and 1 at 3.65 Å)", "Au2": "3 Al (1 at 2.57 and 2 at 2.64 Å), 2 Au at 2.98 Å and 4 Ba (1 at 3.30, 2 at 3.49 and 1 at 3.65 Å)", "Al": "5 Au (1 at 2.57, 1 at 2.59 and 3 at 2.64 Å), 2 Al at 3.33 Å and 5 Ba (1 at 3.62, 2 at 3.78 and 2 at 3.85 Å)"}, "lowest_mixture_of_other_formulas": [{"formula": "BaAu2Al2", "space_group": "C2/c", "share_of_atoms": 0.625, "formation_energy_eV_per_atom": -0.689, "structure_is_by_analogy": true}, {"formula": "BaAu2", "space_group": "P6/mmm", "share_of_atoms": 0.375, "formation_energy_eV_per_atom": -0.816, "structure_is_from": "the Materials Project"}], "energy_above_that_mixture_meV_per_atom": 2}, "structure": {"cell": {"a": 7.766, "b": 4.652, "c": 11.054}, "sites": [["Ba", "4c", 0.1462, 0.25, 0.129], ["Au", "4c", 0.1592, 0.25, 0.7992], ["Au", "4c", 0.1829, 0.25, 0.4266], ["Al", "4c", 0.4714, 0.25, 0.894]], "relaxed_in": "r²SCAN", "before_relaxation": {"source": "a guess, made by putting other elements into another crystal's structure, and relaxing or resizing it with learned potentials", "space_group": "Pnma", "cell": {"a": 7.686, "b": 4.664, "c": 11.117}, "sites": [["Ba", "4c", 0.1474, 0.25, 0.1289], ["Au", "4c", 0.1565, 0.25, 0.7996], ["Au", "4c", 0.1796, 0.25, 0.4266], ["Al", "4c", 0.4707, 0.25, 0.8935]]}}, "notes_on_the_results": {"notes": ["The relaxed crystal is itself among the listed phases, one built by analogy with a form of BaAu₂Cd.", "No lower state came from starting with parallel spins."]}, "run_times": {"relaxation_and_ground_state": ["The learned potential PET-MAD, first guess at the structure, which DFT may not use (16 atoms): 11 s on 4 vCPUs (AMD EPYC).", "Our DFT code, r²SCAN single point, 2 runs (16 atoms): 14 s (96 k-points, light settings) and 20 s (30 k-points, spin-polarised) on 4 vCPUs (AMD EPYC).", "Our DFT code, r²SCAN single point, 3 runs (16 atoms): from 13 s (240 k-points) to 14 s (96 k-points, spin-polarised, light settings) on 16 vCPUs (AMD EPYC), summing to 40 s.", "Our DFT code, r²SCAN relaxation (16 atoms, 108 k-points, 6 steps): 20 s on 16 vCPUs (AMD EPYC).", "Our DFT code, r²SCAN single point with band energies (16 atoms, 120 k-points, bands at 102 k-points): 21 s on 16 vCPUs (AMD EPYC).", "Our DFT code, r²SCAN single point with density of states (16 atoms, 72 k-points, 576-point k-mesh for the density of states): 24 s on 16 vCPUs (AMD EPYC).", "Our DFT code, r²SCAN+SOC single point with density of states (16 atoms, 72 k-points, 576-point k-mesh for the density of states): 77 s on 16 vCPUs (AMD EPYC).", "Together these used 52 vCPU-minutes."]}}